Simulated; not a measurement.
{"formula": "AlSbO4", "space_group": "I4_1md", "property": "large polarons", "method": {"name": "r²SCAN, by Fröhlich's model and Feynman's solution of it, from the band masses, the Born charges and the vibrations at Γ", "program": "dft", "known_error": "In our tests on six simple semiconductors and halides, the electrons' coupling lay within 20% of the value that follows from measurements in five (listed by Devreese, arXiv:cond-mat/0004497) and was half of it in CuCl (whose measured phonon we took from memory), and holes, edges of d or f bands and compounds of Pb, Bi or Po weren't tested."}, "notes": ["Spin–orbit coupling is left out. Where an edge is made of the levels of Sb, other than s levels, it can change that carrier's mass severalfold, and the other values change with the mass.", "Masses are in electron masses, at the polar phonons' energy from each band edge, and α is the Fröhlich coupling. The model leaves out short-range forces, which can trap a carrier whatever its α.", "The remaining notes are on the crystal's structure and ground state.", "The gap in r²SCAN is typically 20 to 30% too narrow, by our tests."], "caution": "Some of these results are doubtful; see the notes after them.", "structure": {"cell": {"a": 6.418, "c": 5.952}, "sites": [["Al", "4a", 0, 0, 0], ["Sb", "4a", 0, 0, 0.4858], ["O", "8b", 0, 0.1903, 0.75], ["O", "8b", 0, 0.1986, 0.2375]], "relaxed_in": "r²SCAN", "starting_structure": "a calculated one from the Open Quantum Materials Database"}, "values": {"electron_frohlich_coupling": 1.29, "electron_polaron_binding_meV": 114, "electron_polaron_mass_m_e": 0.42, "hole_frohlich_coupling": 2.69, "hole_polaron_binding_meV": 242, "hole_polaron_mass_m_e": 2.5, "mean_longitudinal_polar_phonon_meV": 87}, "ground_state": {"method": "r²SCAN", "program": "dft", "energy_above_hull_meV_per_atom": 0, "magnetic_order": "none"}, "notes_on_the_results": {"notes": ["ε∞ is 3.67 and ε₀ is 10.4, and 1/ε∞ − 1/ε₀, as a mean over directions, is 0.177. The longitudinal polar modes that screen most lie between 56 and 103 meV.", "Electrons, at Γ: the conductivity mass is 0.33, and α uses ⟨√m⟩² = 0.33. Summed over the polar modes, α is 1.29, and with a mean phonon of 87 meV the length √(ħ/2mω) is 11.5 Å. The polaron is bound by 114 meV, and its mass is 0.42.", "Holes, at Γ: the conductivity mass is 1.4, and α uses ⟨√m⟩² = 1.5. Summed over the polar modes, α is 2.69, and with a mean phonon of 87 meV the length √(ħ/2mω) is 5.5 Å. That is only a few atomic spacings, so the model's values are rough, and the carrier may well trap itself and hop. The polaron is bound by 242 meV, and its mass is 2.5."]}, "run_times": {"this_property": ["r²SCAN DFPT Γ-point phonons, permittivity and Born charges with their ground state (12 atoms, 5×5×5 k-mesh, further k-points of its own for the field's response): 29 s on 16 vCPUs (AMD EPYC).", "r²SCAN single point with band energies (12 atoms, 72 k-points, bands at 49 k-points): 11 s on 4 vCPUs (AMD EPYC).", "Together these used 8.5 vCPU-minutes."]}}